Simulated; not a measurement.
{"formula": "Al2O3", "space_group": "Pnnm", "property": "relaxed structure and formation energy", "method": {"name": "r²SCAN", "program": "dft", "known_error": "On oxides and halides in our tests, it missed measured formation enthalpies by 0.07 eV per atom and volumes by 1% on average. Its competing phases and elements may have used any of our builds. Put on one zero, their energies agreed within 0.13 meV per atom in nine of ten, but about one magnetic run in fifty ended in another state."}, "notes": ["The hull is built from a list of measured and predicted phases of these elements, in the same method. Most of those were relaxed by a learned potential and then loosely by DFT, which in a few left the potential's cell as it was.", "A label such as O1 counts that element's sites, in the structure's order.", "The formation energy is relative to fcc Al and O₂ molecules.", "The gap in r²SCAN is typically 20 to 30% too narrow, by our tests."], "caution": "Some of these results are doubtful; see the notes after them.", "values": {"formation_energy_eV_per_atom": -3.174, "energy_above_hull_meV_per_atom": 134, "cohesive_energy_eV_per_atom": 6.32, "band_gap_eV": 4.12, "gap_is_direct": true, "least_direct_gap_eV": 4.12, "density_g_per_cm3": 2.54, "volume_Å3_per_atom": 13.33, "magnetic_order": "none", "dimensions_of_bonding": 3, "is_polar": false, "nearest_neighbours_Å": {"Al–O": 1.67}, "neighbours": {"Al": "4 O (1 at 1.67, 2 at 1.79 and 1 at 1.80 Å) [AlO₄ tetrahedron, angles 103 to 113°]", "O1": "2 Al at 1.67 Å (180° apart)", "O2": "3 Al (2 at 1.79 and 1 at 1.80 Å)"}, "shortest_distances_of_other_pairs_Å": {"Al–Al": 3.0}, "lowest_mixture_of_other_formulas": [{"formula": "Al5O8", "space_group": "P6_3mc", "share_of_atoms": 0.975, "formation_energy_eV_per_atom": -3.071, "structure_is_from": "the Materials Project"}, {"formula": "Al", "share_of_atoms": 0.025}], "energy_above_that_mixture_meV_per_atom": -180}, "measured": ["Measured on Al2O3 (phase not stated): band gap 8.7 eV (approximate value).", "Measured on Al2O3 (R-3c): band gap 8.8 eV.", "Measured on Al2O3 (α, R-3c): band gap 8.8 eV (direct).", "Measured on Al2O3 (α, R-3c): band gap 8.7 eV (single crystal).", "Measured on Al2O3 (sapphire, R-3c): band gap 9.0 eV.", "Measured on Al2O3 (phase not stated): cohesive energy 730 kcal/mol.", "Measured on Al2O3 (phase not stated): cohesive energy 3076 kJ/mol (298 K, standard enthalpy of atomisation).", "Measured on Al2O3 (phase not stated): cohesive energy 3060 kJ/mol (enthalpy of atomization).", "Measured on Al2O3 (phase not stated): density 4 g/cm³ (fibre).", "Measured on Al2O3 (phase not stated): density 3.9 g/cm³ (alumina).", "Measured on Al2O3 (hexagonal, R-3c): density 3.95 g/cm³.", "Measured on Al2O3 (rhombohedral, R-3c): formation enthalpy -1675.7 kJ/mol (298 K).", "Measured on Al2O3 (α, R-3c): formation enthalpy -400.4 kcal/mol, or -3.473 eV/atom (298.16 K).", "Measured on Al2O3 (phase not stated): formation enthalpy -400 kcal/mol (thermodynamic measurements).", "Measured on Al2O3 (R-3c): volume 8.49 Å³/atom (298 K, diffraction).", "Measured on Al2O3 (R-3c): volume 8.48 Å³/atom (diffraction).", "Measured on Al2O3 (R-3c): volume 8.50 Å³/atom (diffraction)."], "structure": {"cell": {"a": 4.629, "b": 9.611, "c": 2.996}, "sites": [["Al", "4g", -0.0846, 0.1692, 0], ["O", "2a", 0, 0, 0], ["O", "4g", 0.2332, 0.2773, 0]], "relaxed_in": "r²SCAN", "before_relaxation": {"source": "a calculated one from the Materials Project", "space_group": "Pnnm", "cell": {"a": 4.614, "b": 9.563, "c": 3.12}, "sites": [["Al", "4g", 0.017, 0.1754, 0], ["O", "2a", 0, 0, 0], ["O", "4g", 0.3764, 0.253, 0]]}}, "notes_on_the_results": {"notes": ["DFT reaches this structure both by itself and after a learned potential has taken the relaxation's first steps. No distortion of lower symmetry was looked for, except any that an order of spins or orbitals brings, so the crystal may be unstable against one.", "The crystal's relaxation moved far from the starting structure.", "Through its 4 O, Al shares corners with 7 Al (Al–O–Al 113 to 180°).", "The crystal lies 134 meV per atom above another structure of this formula, a measured one (COD 2300448) in space group R-3c. That structure has a formation energy of −3.308 eV per atom and 8.5 Å³ per atom, and is listed with 10 atoms in its primitive cell. On its own mesh of k-points, that structure's gap is 7.1 eV in r²SCAN.", "No moments survive from a start with parallel spins.", "The band gap is direct, at Γ."]}, "run_times": {"relaxation_and_ground_state": ["The learned potential PET-MAD, first guess at the structure, which DFT may not use (10 atoms): 17 s on 4 vCPUs (Intel Xeon).", "r²SCAN single point, 3 runs (10 atoms): from 8 s (64 k-points, spin-polarised) to 12 s (288 k-points) on 4 vCPUs (Intel Xeon), summing to 31 s.", "r²SCAN relaxation, 2 runs (10 atoms, 7 steps): 11 s (48 k-points) and 12 s (64 k-points) on 4 vCPUs (Intel Xeon).", "r²SCAN single point with band energies, 2 runs (10 atoms, 64 k-points): 7 s (bands at 4 k-points) and 14 s (bands at 98 k-points) on 4 vCPUs (Intel Xeon).", "Together these used 6.1 vCPU-minutes."]}}